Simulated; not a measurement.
{"formula": "SmN", "space_group": "Fm-3m", "property": "effective masses", "method": {"name": "r²SCAN without spin–orbit coupling or phonons, as the bare bands' conductivity masses, averaged over each edge's carriers at 300 K", "program": "Our DFT code and BoltzTraP2 26.3.1"}, "notes": ["The distance to the next band is the least at one k-point, among the states within 0.1 eV of the edge.", "Real 4f levels, which are left out, can lie within the gap, and then take the place of a band edge.", "The remaining notes are on the crystal's structure and ground state.", "Sm is calculated as trivalent, with its 4f electrons held in the core, so their moment and levels are left out. Its PAW file is pslibrary's, regenerated with an added f projector that was set by agreement with VASP."], "caution": "Some of these results are doubtful; see the notes after them.", "values": {"electron_mass_mₑ": 0.14, "electron_density_of_states_mass_mₑ": 0.44, "effective_density_of_conduction_states_at_300_K_per_cm3": 7.3e+18, "conduction_bottom_at": "X", "distance_to_the_next_conduction_band_eV": "over 5", "hole_mass_mₑ": 0.44, "hole_density_of_states_mass_mₑ": 1.2, "effective_density_of_valence_states_at_300_K_per_cm3": 3.3e+19, "valence_top_at": "Γ", "distance_to_the_next_valence_band_eV": 0.0}, "structure": {"cell": {"a": 5.054}, "sites": [["Sm", "4a", 0, 0, 0], ["N", "4b", 0.5, 0.5, 0.5]], "relaxed_in": "r²SCAN", "starting_structure": "a measured one from the Crystallography Open Database"}, "ground_state": {"method": "r²SCAN", "program": "our DFT code", "energy_above_hull_meV_per_atom": 0, "magnetic_order_without_4f_moments": "none"}, "notes_on_the_results": {"notes": ["Electrons, whose edge lies at X: 0.14 mₑ in all directions. Their density-of-states mass, with all bands and valleys, is 0.44 mₑ. At the edge's own wavevector, the next band lies 7.05 eV higher. Among the states within 0.1 eV of the edge, that vertical distance falls to about 6.81 eV.", "Three bands meet at the valence top.", "The gap of these bands, 0.19 eV, is well under HSE06's, 0.66, so a light band's mass is probably too light.", "The remaining notes are on the crystal's structure and ground state.", "In r²SCAN, a gap as narrow as this crystal's is often half the real one, or less."], "on_the_method": {"known_error": "These bands' gap is far from HSE06's, which our tests don't cover, and a light band's mass can then be off by a factor of two or more."}}, "run_times": {"this_property": ["Our DFT code, r²SCAN single point with band energies, 6 runs (2 atoms, 9×9×9 k-mesh): from 4 s (bands at 72 k-points) to 6 s (bands at 241 k-points) on 4 vCPUs (AMD EPYC), summing to 29 s.", "BoltzTraP2, band interpolation and Boltzmann transport (2 atoms, 4 bands, 578 irreducible k-points): 91 s on 4 vCPUs (Intel Xeon).", "Together these used 8.0 vCPU-minutes."]}}